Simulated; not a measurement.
{"formula": "Sc6Pd5Ga", "space_group": "Cmmm", "property": "electric field gradients and quadrupole couplings", "method": {"name": "r²SCAN", "program": "our DFT code", "known_error": "In our tests on 74 crystals, 83 quadrupole couplings of various elements lay typically 10% from the measured ones, and within 25% four times in five, though small ones can be far off."}, "notes": ["The gradients are for atoms at rest. Vzz is the tensor's principal value of largest size. A coupling is the size of eQVzz/h, for the isotope's tabulated quadrupole moment Q (Stone, IAEA, INDC(NDS)-0833, 2021). A site's number counts its element's sites in the structure's order."], "caution": "Some of these results are doubtful; see the notes after them.", "values": {"sites": {"Sc1": {"Vzz_1e21_V_per_m2": 0.47, "asymmetry": 0.92, "isotope": "45Sc", "quadrupole_coupling_size_MHz": 2.52, "highest_NQR_line_MHz": 0.491}, "Sc2": {"Vzz_1e21_V_per_m2": 0.36, "asymmetry": 0.23, "isotope": "45Sc", "quadrupole_coupling_size_MHz": 1.93, "highest_NQR_line_MHz": 0.411}, "Pd1": {"Vzz_1e21_V_per_m2": null}, "Pd2": {"Vzz_1e21_V_per_m2": null}, "Pd3": {"Vzz_1e21_V_per_m2": 1.67, "asymmetry": 0.75, "isotope": "105Pd", "quadrupole_coupling_size_MHz": 26.6, "highest_NQR_line_MHz": 7.32}, "Ga": {"Vzz_1e21_V_per_m2": -1.24, "asymmetry": 0.27, "Vzz_axis": "along b", "isotope": "69Ga", "quadrupole_coupling_size_MHz": 5.14, "highest_NQR_line_MHz": 2.6}}}, "structure": {"cell": {"a": 4.681, "b": 14.03, "c": 6.594}, "sites": [["Sc", "4k", 0, 0, 0.2456], ["Sc", "8n", 0, 0.3316, 0.2501], ["Pd", "2b", 0.5, 0, 0], ["Pd", "4i", 0, 0.1684, 0], ["Pd", "4j", 0, 0.1601, 0.5], ["Ga", "2c", 0.5, 0, 0.5]], "relaxed_in": "r²SCAN", "starting_structure": "a calculated one from the Alexandria database"}, "ground_state": {"method": "r²SCAN", "program": "our DFT code", "energy_above_hull_meV_per_atom": 6, "magnetic_order": "none"}, "notes_on_the_results": {"notes": ["In 10²¹ V/m², Vzz comes out as −2.52 (asymmetry 0.79) at Pd1 and −1.22 (asymmetry 0.23) at Pd2. That isn't given as a value, since it changes much with the k-points.", "At Ga, a coarser mesh of k-points changes the gradient by 7%.", "By Löwdin's projections, Ga's p orbital along the axis of Vzz holds 1.00 electrons, and the two across it 0.96 each on average. These counts move charge from anions to cations, so they compare only between sites with like neighbours, and to about 0.03 electron. In our tests an imbalance of under 0.2 electron followed the gradient poorly.", "The gradient at Pd3 is what is left of large parts that cancel. In our repeats of gradients over 0.3 × 10²¹ V/m² that passed our other checks, our DFT code's and VASP's sizes differed by over a quarter at 3 of 36 sites of Pd and 12 of 55 of Pt.", "At Sc1, Sc2 and Pd3, a coarser mesh of k-points may change the gradient by up to a quarter, or by 0.04 × 10²¹ V/m² where it is small.", "Where the asymmetry is near 1, Vzz's sign and axis say little."]}, "run_times": {"this_property": ["Our DFT code, r²SCAN single point with electric field gradients, 2 runs (12 atoms): 13 s (432 k-points) and 22 s (900 k-points) on 16 vCPUs (AMD EPYC).", "Our DFT code, r²SCAN single point (12 atoms, 432 k-points): 19 s on 16 vCPUs (AMD EPYC).", "Together these used 14 vCPU-minutes."]}}